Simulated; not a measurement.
{"formula": "Sr3GeO5", "space_group": "P4/ncc", "property": "lattice thermal conductivity", "of": {"temperature_K": 300}, "method": {"name": "the phonons' Boltzmann equation with three-phonon, four-phonon and isotope scattering, and wave-like tunnelling between branches, on forces from r²SCAN", "program": "The DFT code, phono3py 4.13 and FourPhonon 1.3, with our own scripts for the force constants", "known_error": "In our test of r²SCAN near 300 K on 44 crystals that are bonded in three dimensions, it lay typically 13% above single crystals' measured values and 50% above polycrystals', and one in ten was off by a factor of 2."}, "notes": ["The crystal is taken as perfectly ordered, and any mixing of its elements on one kind of site, as in a solid solution, would usually lower the conductivity, and greatly if their masses differ widely.", "The conductivity is a mean over directions, for the perfect lattice as it is at 0 K, whether or not that survives to this temperature.", "The force constants were fitted to the forces in 40 randomly displaced supercells, with Born charges found by perturbation theory with r²SCAN.", "The strongest bonds set the cubic forces' share, which says little of a loosely held atom.", "The carriers' medians are weighted by the heat that each mode carries, and that of the free path needn't be the product of the other two. These medians follow whichever modes still carry the heat, so more scattering can raise them.", "Branches are counted from the lowest at each wavevector.", "The phonons' mesh has 147 wavevectors, and a listed mode's share of the heat is that of all its equivalent wavevectors together. The modes nearest Γ also stand for the longer waves that the mesh misses, so their shares, and those of the lowest frequencies, depend on the mesh.", "Tunnelling between branches is in the conductivity, and is left out of the shares of the heat and of the medians.", "The grains' walls are taken to scatter every phonon. The values by axis within one grain have the bulk crystal's tunnelling.", "An element's sites are numbered in the order in which the structure lists them.", "Wavevectors q are in the reciprocal axes of the conventional cell.", "The remaining notes are on the crystal's structure and ground state.", "The gap in r²SCAN is typically 20 to 30% too narrow, by our tests."], "values": {"conductivity_W_per_m_K": 2.3, "conductivity_by_axis_W_per_m_K": {"a": 2.5, "b": 2.5, "c": 2.0}, "isotopically_pure_conductivity_W_per_m_K": 2.3, "conductivity_in_100_nm_grains_W_per_m_K": 2.0, "conductivity_by_axis_within_one_100_nm_grain_W_per_m_K": {"a": 2.1, "b": 2.1, "c": 1.7}, "frequency_below_which_heat_is_carried_in_100_nm_grains_cm-1": {"50%": 64, "90%": 171}, "percent_of_heat_by_the_lowest_three_branches_in_100_nm_grains": 47, "lattice_thermal_diffusivity_mm2_per_s": 1.1, "isochoric_heat_capacity_MJ_per_m3_K": 2.21, "heat_carriers": {"median_free_path_nm": 9.5, "median_speed_km_per_s": 2.2, "median_lifetime_ps": 4.4, "percent_of_heat_capacity_that_carries_half_the_heat": 1.4}, "frequency_below_which_heat_is_carried_cm-1": {"50%": 53, "90%": 155}, "percent_of_heat_by_frequency_cm-1": {"0 to 50": 46, "50 to 100": 32, "100 to 150": 12, "150 to 200": 3, "200 to 250": 1, "250 to 300": 2, "over 300": 4}, "percent_of_heat_by_branch": {"1": 21, "2": 21, "3": 13, "4": 3, "5": 5, "6": 2, "7 to 108": 35}, "modes_that_carry_the_most_heat": [{"branch": 2, "at": "q = (1/7, 0, 0)", "equivalent_wavevectors": 4, "frequency_cm-1": 23, "speed_km_per_s": 3.3, "lifetime_ps": 36, "percent_of_heat": 6.7}, {"branch": 1, "at": "q = (1/7, 0, 1/3)", "equivalent_wavevectors": 8, "frequency_cm-1": 32, "speed_km_per_s": 2.6, "lifetime_ps": 14, "percent_of_heat": 4.2}, {"branch": 3, "at": "q = (1/7, 1/7, 0)", "equivalent_wavevectors": 4, "frequency_cm-1": 32, "speed_km_per_s": 3.3, "lifetime_ps": 21, "percent_of_heat": 3.7}, {"branch": 1, "at": "q = (1/7, 0, 0)", "equivalent_wavevectors": 4, "frequency_cm-1": 17, "speed_km_per_s": 2.5, "lifetime_ps": 33, "percent_of_heat": 3.5}, {"branch": 3, "at": "q = (1/7, 0, 0)", "equivalent_wavevectors": 4, "frequency_cm-1": 29, "speed_km_per_s": 3.7, "lifetime_ps": 14, "percent_of_heat": 3.4}, {"branch": 2, "at": "q = (1/7, 0, 1/3)", "equivalent_wavevectors": 8, "frequency_cm-1": 35, "speed_km_per_s": 2.5, "lifetime_ps": 12, "percent_of_heat": 3.3}, {"branch": 1, "at": "q = (1/7, 1/7, 0)", "equivalent_wavevectors": 4, "frequency_cm-1": 31, "speed_km_per_s": 3.1, "lifetime_ps": 17, "percent_of_heat": 2.6}, {"branch": 2, "at": "q = (2/7, 1/7, 0)", "equivalent_wavevectors": 8, "frequency_cm-1": 49, "speed_km_per_s": 2.9, "lifetime_ps": 9.3, "percent_of_heat": 2.2}], "heat_capacity_weighted_anharmonic_linewidth_percent_of_frequency": 3.5, "cubic_forces_at_classical_thermal_displacements_percent_of_harmonic": 16, "four_phonon_percent_of_heat_carrying_phonons_scattering": 14, "tunnelling_percent_of_conductivity": 26}, "structure": {"origin_choice": 2, "cell": {"a": 7.074, "c": 11.116}, "sites": [["Sr", "4c", 0.25, 0.25, 0.0114], ["Sr", "8f", 0.0558, 0.9442, 0.25], ["Ge", "4b", 0.75, 0.25, 0], ["O", "4c", 0.25, 0.25, 0.2921], ["O", "16g", 0.0755, 0.663, 0.4023]], "relaxed_in": "r²SCAN", "starting_structure": "a calculated one from the Alexandria database"}, "ground_state": {"method": "r²SCAN", "program": "dft", "energy_above_hull_meV_per_atom": 6, "magnetic_order": "none"}, "notes_on_the_results": {"notes": ["The conductivity would be 16% higher without four-phonon scattering, and unchanged in the relaxation-time approximation.", "Our own correction for the longest sound waves, which phono3py's mesh samples poorly, gives 9% of the conductivity.", "Tunnelling isn't calculated again for the mean values without four-phonon scattering, with one isotope of each element and in grains, but is held at 0.60 W/(m K).", "By the fitted force constants, the lowest optical mode at Γ is 48 cm⁻¹, with 68% of its kinetic energy on Sr (48% on Sr1 and 19% on Sr2) and 27% on O (25% on O2); and the lowest mode of the waves that double the cell, at Z, is 43 cm⁻¹, moving the atoms mostly perpendicular to c, with 60% of its kinetic energy on Sr (38% on Sr1 and 22% on Sr2), 24% on O (22% on O2) and 16% on Ge.", "A separate calculation of its harmonic spectrum, by frozen waves, found no imaginary mode at its own wavevectors."]}, "run_times": {"this_property": ["Drawing of randomly displaced supercells: 3 s on 4 vCPUs (AMD EPYC).", "r²SCAN single point, 44 runs: from 11 s (108 atoms, 2 k-points) to 75 s (180 atoms, 6 k-points) on 16 vCPUs, summing to 18 min.", "r²SCAN DFPT permittivity and Born charges with their ground state (36 atoms, 16 k-points, further k-points of its own for the field's response): 30 s on 16 vCPUs (AMD EPYC).", "phono3py and FourPhonon, phonon Boltzmann transport with three-phonon scattering and randomly sampled four-phonon processes, after a fit of force constants to given forces (36 atoms, 147 three-phonon q-points): 3.8 min on 16 vCPUs (Intel Xeon).", "Together these used 6.1 vCPU-hours."]}}